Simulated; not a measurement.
{"formula": "La3NiGa3Sn2", "space_group": "P-62m", "property": "relaxed structure and formation energy", "method": {"name": "r²SCAN", "program": "dft", "known_error": "On alloys and other crystals with few anions or none in our tests, it missed measured formation enthalpies by 0.05 eV per atom and volumes by 1.5% on average. Its competing phases and elements may have used any of our builds. Put on one zero, their energies agreed within 0.13 meV per atom in nine of ten, but about one magnetic run in fifty ended in another state."}, "notes": ["A learned potential took the relaxation's first steps, and DFT finished it. No distortion of lower symmetry was looked for, except any that an order of spins or orbitals brings, so the crystal may be unstable against one.", "The values with spin–orbit coupling rest on a further run, with no atom moved. All the others leave it out.", "The hull is built from a list of measured and predicted phases of these elements, in the same method. Most of those were relaxed by a learned potential and then loosely by DFT, which in a few left the potential's cell as it was.", "In our tests the cohesive energies of 22 transition metals missed by 0.4 eV per atom on average, and a compound carries its elements' errors in proportion.", "The states at the Fermi level are averaged over about 0.1 eV.", "Our list of phases has no other structure of this formula, so none was compared.", "r²SCAN puts grey tin, the reference for Sn, about 0.1 eV per atom too far below white tin, the metal (against the real difference in Mehl et al., arXiv:2010.07168). So a metal's formation energy can be about 0.1 eV too high for each Sn atom, as our fit to measured intermetallics also finds, with a wide scatter. That changes its energy above the hull only where elemental Sn is a competing phase."], "values": {"formation_energy_eV_per_atom": -0.664, "energy_above_hull_meV_per_atom": 121, "cohesive_energy_eV_per_atom": 4.16, "band_gap_eV": 0.0, "states_at_fermi_level_per_eV_per_atom": 0.59, "unenhanced_sommerfeld_coefficient_mJ_per_K2_per_mol_of_atoms": 1.39, "density_g_per_cm3": 6.92, "volume_Å3_per_atom": 24.58, "magnetic_order": "none", "formation_energy_with_spin_orbit_eV_per_atom": -0.667, "band_gap_with_spin_orbit_eV": 0.0, "states_at_fermi_level_with_spin_orbit_per_eV_per_atom": 0.58, "dimensions_of_bonding": 3, "is_polar": false, "nearest_neighbours_Å": {"Ni–Ga": 2.75, "La–Ni": 2.83, "Ga–Sn": 3.08}, "neighbours": {"La": "1 Ni at 2.83 Å, 4 Sn at 3.26 Å and 4 Ga at 3.33 Å", "Ni": "6 Ga at 2.75 Å and 3 La at 2.83 Å", "Ga": "2 Ni at 2.75 Å, 2 Ga at 2.76 Å, 2 Sn at 3.08 Å and 4 La at 3.33 Å", "Sn": "3 Ga at 3.08 Å and 6 La at 3.26 Å"}, "lowest_mixture_of_other_formulas": [{"formula": "LaGa2", "space_group": "P6/mmm", "share_of_atoms": 0.333, "formation_energy_eV_per_atom": -0.819, "structure_is_from": "the Materials Project"}, {"formula": "LaSn", "space_group": "Cmcm", "share_of_atoms": 0.296, "formation_energy_eV_per_atom": -0.919, "structure_is_from": "the Materials Project"}, {"formula": "LaNi2Ga3", "space_group": "Cmcm", "share_of_atoms": 0.222, "formation_energy_eV_per_atom": -0.612, "structure_is_by_analogy": true}, {"formula": "LaNiSn2", "space_group": "Cmcm", "share_of_atoms": 0.148, "formation_energy_eV_per_atom": -0.698, "structure_is_from": "the Materials Project"}], "energy_above_that_mixture_meV_per_atom": 121}, "structure": {"cell": {"a": 7.545, "c": 4.487}, "sites": [["La", "3f", 0.3757, 0, 0], ["Ni", "1a", 0, 0, 0], ["Ga", "3g", 0.7884, 0, 0.5], ["Sn", "2d", "1/3", "2/3", 0.5]], "relaxed_in": "r²SCAN", "before_relaxation": {"source": "a calculated one from the Alexandria database", "space_group": "P-62m", "cell": {"a": 7.569, "c": 4.498}, "sites": [["La", "3f", 0.3768, 0, 0], ["Ni", "1a", 0, 0, 0], ["Ga", "3g", 0.7848, 0, 0.5], ["Sn", "2d", "1/3", "2/3", 0.5]]}}, "notes_on_the_results": {"notes": ["The formation energy is relative to double hcp La, ferromagnetic fcc Ni, α-Ga and grey Sn.", "No lower state came from starting with parallel or opposed spins."]}, "run_times": {"relaxation_and_ground_state": ["The learned potential PET-OMat, first guess at the structure, which DFT may not use (9 atoms): 10 s on 4 vCPUs (AMD EPYC).", "r²SCAN single point, 8 runs: from 19 s (9 atoms, 288 k-points, light settings) to 58 s (9 atoms, 200 k-points, spin-polarised, light settings) on 4 vCPUs (Intel Xeon), summing to 4.4 min.", "r²SCAN single point, 2 runs (18 atoms, 144 k-points, spin-polarised, light settings): 16 to 28 s each on 16 vCPUs (AMD EPYC).", "r²SCAN relaxation (9 atoms, 225 k-points, 5 steps): 67 s on 4 vCPUs (Intel Xeon).", "r²SCAN single point with band energies (9 atoms, 243 k-points, bands at 116 k-points): 22 s on 16 vCPUs (Intel Xeon).", "r²SCAN single point with density of states (9 atoms, 112 k-points, 896-point k-mesh for the density of states): 51 s on 4 vCPUs (Intel Xeon).", "r²SCAN+SOC single point with density of states (9 atoms, 112 k-points, 896-point k-mesh for the density of states): 20 s on 16 vCPUs (AMD EPYC).", "Together these used 49 vCPU-minutes."]}}